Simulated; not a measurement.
{"formula": "RbPbSb", "space_group": "P6_3mc", "property": "refractive index and optical absorption", "method": {"name": "r²SCAN+rVV10 by independent particles, moved to HSE06's gap, without excitons, local fields, phonons or spin–orbit coupling", "program": "dft", "known_error": "In our test on PbTe, whose gap spin–orbit coupling nearly closes, this method falsely made it a solar cell of 28% efficiency."}, "notes": ["The onsets share the error of HSE06's gap. In our tests on 56 compounds of Tl, Pb or Bi, HSE06 without spin–orbit coupling missed the measured gap by 0.5 eV on average, and was usually too wide.", "Coordinates of k are in the reciprocal axes of the conventional cell.", "The remaining notes are on the crystal's structure and ground state.", "The ground state's two gaps alone don't show whether spin–orbit coupling has inverted the bands.", "Without spin–orbit coupling, the gap in r²SCAN+rVV10 of a compound of Pb, Bi or Po can be far wider than the real one, as it is in PbTe and Bi₂Te₃.", "With spin–orbit coupling a gap in r²SCAN+rVV10 is usually too narrow, unless the bands are inverted, so it needn't be nearer the real one than the gap without."], "caution": "Some of these results are doubtful; see the notes after them.", "structure": {"cell": {"a": 4.569, "c": 13.174}, "sites": [["Rb", "2b", "1/3", "2/3", 0], ["Pb", "2a", 0, 0, 0.2063], ["Sb", "2b", "1/3", "2/3", 0.315]], "relaxed_in": "r²SCAN+rVV10", "starting_structure": "a calculated one, made by putting other elements into a structure from the Materials Project or the Crystallography Open Database and relaxing it with the learned potential PET-OMat"}, "values": {"refractive_index_at_long_wavelengths": 3.44, "electronic_permittivity": 11.8, "refractive_index_at_589_nm": 3.84, "refractive_index_at_589_nm_by_polarisation": {"across c": 4.28, "along c": 2.76}, "birefringence_at_long_wavelengths": 0.576, "birefringence_at_589_nm": 1.513, "abbe_number": null, "onset_of_direct_absorption_at_1_per_μm_eV": 0.82, "onset_above_band_gap_eV": 0.17, "onset_of_direct_absorption_at_10_per_μm_eV": 1.48, "direct_absorption_at_589_nm_per_μm": 35, "efficiency_of_an_ideal_solar_cell_0.5_μm_thick_by_direct_absorption_percent": 17.9}, "ground_state": {"method": "r²SCAN+rVV10", "program": "dft", "energy_above_hull_meV_per_atom": 0, "magnetic_order": "none"}, "notes_on_the_results": {"notes": ["Spin–orbit coupling takes much of HSE06's gap, so this spectrum, which lacks it, may be far from the real one.", "Every transition is moved up by 0.11 eV, which makes the least direct gap 0.82 eV, as in HSE06. The band gap in HSE06 is 0.64 eV, and without phonons nothing is absorbed between the two.", "The transition across r²SCAN+rVV10's least direct gap, at a point near k = (0.06, 0, 0), is allowed: its Kane energy 2|p|²/m is 2.18 eV, as a mean over polarisations (2.0 across c and 2.6 along c).", "Up to 8 eV, the mean ε₂, smoothed by 0.1 eV, has peaks of 12 at 2.2 eV, 17 at 3.3 eV and 2.4 at 6.7 eV.", "Light of 589 nm lies above the direct gap, so the index there is the real part of a complex one, which we haven't tested and which can change fast with the wavelength. The mean index doesn't rise from 656 nm to 486, where it is 4.09 and 3.39, so it has no Abbe number.", "Sunlight (AM1.5G) offers 61.1 mA/cm² above the band gap of 0.64 eV, of which a film 500 nm thick on a mirror, with no reflection at its front, absorbs 52.9 by direct transitions. With only the radiative loss of a perfect absorber with that gap, a film's efficiency would be 17.9%.", "Spin–orbit coupling, which is left out, narrows the least direct gap by 0.52 eV, and may move the onsets by as much. A solar cell's efficiency could be far from this one.", "Spin–orbit coupling may invert these bands, which would make this spectrum's edge false."]}, "run_times": {"this_property": ["HSE06 single point with band energies (6 atoms, 72 k-points, bands at 3 k-points): 22 s on 16 vCPUs (AMD EPYC).", "r²SCAN+rVV10 single point with independent-particle optics (6 atoms, 192 k-points, 79 bands, k·p interpolation between the k-points): 34 s on 4 vCPUs (AMD EPYC).", "r²SCAN+rVV10 single point with independent-particle optics (6 atoms, 192 k-points, 1 k-point for the optics, 12 empty bands): 21 s on 4 vCPUs (AMD EPYC).", "Together these used 9.5 vCPU-minutes."]}}